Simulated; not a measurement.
{"formula": "Na2Co(SeO4)2·2H2O", "space_group": "P-1", "property": "infrared spectrum", "method": {"name": "r²SCAN+U (U = 2.3 eV on Co), from the harmonic vibrations at Γ and the Born charges, with those charges from Berry phases, and with the electronic permittivity in HSE06", "program": "dft", "known_error": "In our tests of r²SCAN on 200 measured infrared and Raman lines of 41 crystals, half of the frequencies were within 1.6% and nine in ten within 7%, soft ones worst, but no intensity was compared with a measurement; none of those tests was on a magnet."}, "notes": ["In our tests HSE06's electronic permittivity was 5% below the measured one in MnO, and 7 to 25% below PBEsol+U's in four oxides.", "By symmetry, the optical modes are 27Ag, seen in Raman spectra alone; and 27Au, seen in infrared spectra alone.", "Only a few kinds of bond are examined in naming a mode's motion, so it may also stretch others.", "The lines are at their harmonic, transverse frequencies. Stability away from Γ wasn't calculated. Intensities are areas, averaged over directions and for a mole of the formula as it's written. A relative one has the largest as 100, and is null where symmetry forbids the line. Only the main shares of the kinetic energy are given.", "Harmonic stretches of bonds to H lie several per cent above the real ones.", "The remaining notes are on the crystal's structure and ground state.", "In our tests on oxides, the gap in r²SCAN with a U missed measured ones by 0.5 eV on average, and was about as often too wide as too narrow.", "r²SCAN+U can choose the wrong magnetic order, or give one to a crystal that really has none."], "structure": {"cell": {"a": 5.526, "b": 5.939, "c": 7.172, "alpha": 108.56, "beta": 98.63, "gamma": 107.51}, "sites": [["Na", "2i", 0.3442, 0.7186, 0.2504], ["Co", "1a", 0, 0, 0], ["H", "2i", 0.0807, 0.1554, 0.7012], ["H", "2i", 0.14, 0.1218, 0.3905], ["Se", "2i", 0.3289, 0.6663, 0.7601], ["O", "2i", 0.0695, 0.9584, 0.2721], ["O", "2i", 0.0787, 0.6626, 0.8647], ["O", "2i", 0.2843, 0.3656, 0.6281], ["O", "2i", 0.3509, 0.8314, 0.6167], ["O", "2i", 0.4023, 0.228, 0.0489]], "relaxed_in": "r²SCAN+U (U = 2.3 eV on Co)", "starting_structure": "a measured one from the Crystallography Open Database"}, "values": {"infrared_active_lines": 27, "strongest_line_cm-1": 3407, "its_intensity_km_per_mol": 4546, "total_intensity_km_per_mol": 14580, "highest_polar_longitudinal_frequency_cm-1": 3471, "lines": [{"frequency_cm-1": 81, "symmetry": "Ag", "relative_intensity": null, "raman_active": true, "kinetic_energy": "O 47%, Se 41%", "motion": "shifts SeO₄ groups"}, {"frequency_cm-1": 90, "symmetry": "Ag", "relative_intensity": null, "raman_active": true, "kinetic_energy": "Na 36%, O 34%, Se 29%"}, {"frequency_cm-1": 92, "symmetry": "Au", "relative_intensity": 1, "raman_active": false, "kinetic_energy": "Na 45%, O 42%"}, {"frequency_cm-1": 103, "symmetry": "Ag", "relative_intensity": null, "raman_active": true, "kinetic_energy": "Na 48%, Se 27%, O 25%"}, {"frequency_cm-1": 113, "symmetry": "Au", "relative_intensity": 1, "raman_active": false, "kinetic_energy": "Na 52%, O 35%"}, {"frequency_cm-1": 129, "symmetry": "Au", "relative_intensity": 3, "raman_active": false, "kinetic_energy": "Na 55%, O 37%"}, {"frequency_cm-1": 131, "symmetry": "Ag", "relative_intensity": null, "raman_active": true, "kinetic_energy": "Se 35%, O 33%, Na 32%", "motion": "shifts SeO₄ groups"}, {"frequency_cm-1": 139, "symmetry": "Ag", "relative_intensity": null, "raman_active": true, "kinetic_energy": "O 59%, Na 28%"}, {"frequency_cm-1": 154, "symmetry": "Au", "relative_intensity": 2, "raman_active": false, "kinetic_energy": "O 34%, Co 29%, Na 21%"}, {"frequency_cm-1": 155, "symmetry": "Ag", "relative_intensity": null, "raman_active": true, "kinetic_energy": "Na 70%, O 22%"}, {"frequency_cm-1": 158, "symmetry": "Au", "relative_intensity": 2, "raman_active": false, "kinetic_energy": "Co 48%, O 42%"}, {"frequency_cm-1": 159, "symmetry": "Ag", "relative_intensity": null, "raman_active": true, "kinetic_energy": "O 91%", "motion": "turns SeO₄ groups"}, {"frequency_cm-1": 172, "symmetry": "Au", "relative_intensity": 3, "raman_active": false, "kinetic_energy": "O 49%, Co 23%, Na 20%"}, {"frequency_cm-1": 196, "symmetry": "Ag", "relative_intensity": null, "raman_active": true, "kinetic_energy": "O 70%, Na 15%"}, {"frequency_cm-1": 203, "symmetry": "Au", "relative_intensity": 1, "raman_active": false, "kinetic_energy": "O 47%, Co 30%, Na 19%"}, {"frequency_cm-1": 219, "symmetry": "Au", "relative_intensity": 3, "raman_active": false, "kinetic_energy": "Co 52%, O 34%"}, {"frequency_cm-1": 220, "symmetry": "Ag", "relative_intensity": null, "raman_active": true, "kinetic_energy": "O 80%", "motion": "turns SeO₄ groups"}, {"frequency_cm-1": 239, "symmetry": "Au", "relative_intensity": 2, "raman_active": false, "kinetic_energy": "O 61%, Na 21%"}, {"frequency_cm-1": 253, "symmetry": "Ag", "relative_intensity": null, "raman_active": true, "kinetic_energy": "O 83%", "motion": "shifts H₂O groups"}, {"frequency_cm-1": 272, "symmetry": "Ag", "relative_intensity": null, "raman_active": true, "kinetic_energy": "O 59%, Na 37%"}, {"frequency_cm-1": 276, "symmetry": "Au", "relative_intensity": 2, "raman_active": false, "kinetic_energy": "O 78%", "motion": "shifts H₂O groups"}, {"frequency_cm-1": 286, "symmetry": "Au", "relative_intensity": 4, "raman_active": false, "kinetic_energy": "O 69%, Na 21%", "motion": "shifts H₂O groups"}, {"frequency_cm-1": 335, "symmetry": "Au", "relative_intensity": 1, "raman_active": false, "kinetic_energy": "O 89%", "motion": "bends SeO₄ groups"}, {"frequency_cm-1": 346, "symmetry": "Ag", "relative_intensity": null, "raman_active": true, "kinetic_energy": "O 97%", "motion": "bends SeO₄ groups"}, {"frequency_cm-1": 346, "symmetry": "Ag", "relative_intensity": null, "raman_active": true, "kinetic_energy": "O 98%", "motion": "bends SeO₄ groups"}, {"frequency_cm-1": 365, "symmetry": "Au", "relative_intensity": 2, "raman_active": false, "kinetic_energy": "O 90%", "motion": "bends SeO₄ groups"}, {"frequency_cm-1": 382, "symmetry": "Ag", "relative_intensity": null, "raman_active": true, "kinetic_energy": "O 82%"}, {"frequency_cm-1": 405, "symmetry": "Au", "relative_intensity": 6, "raman_active": false, "kinetic_energy": "O 76%, Se 21%", "motion": "bends SeO₄ groups"}, {"frequency_cm-1": 416, "symmetry": "Au", "relative_intensity": 6, "raman_active": false, "kinetic_energy": "O 84%", "motion": "bends SeO₄ groups"}, {"frequency_cm-1": 429, "symmetry": "Ag", "relative_intensity": null, "raman_active": true, "kinetic_energy": "O 83%", "motion": "bends SeO₄ groups"}, {"frequency_cm-1": 434, "symmetry": "Ag", "relative_intensity": null, "raman_active": true, "kinetic_energy": "O 82%, Se 15%", "motion": "bends SeO₄ groups"}, {"frequency_cm-1": 436, "symmetry": "Au", "relative_intensity": 8, "raman_active": false, "kinetic_energy": "O 75%, Se 16%", "motion": "bends SeO₄ groups"}, {"frequency_cm-1": 448, "symmetry": "Ag", "relative_intensity": null, "raman_active": true, "kinetic_energy": "O 81%, Se 15%", "motion": "bends SeO₄ groups"}, {"frequency_cm-1": 463, "symmetry": "Au", "relative_intensity": 0, "raman_active": false, "kinetic_energy": "O 70%, Co 22%", "motion": "shifts H₂O groups"}, {"frequency_cm-1": 661, "symmetry": "Ag", "relative_intensity": null, "raman_active": true, "kinetic_energy": "H 88%", "motion": "turns H₂O groups"}, {"frequency_cm-1": 671, "symmetry": "Au", "relative_intensity": 6, "raman_active": false, "kinetic_energy": "H 90%", "motion": "turns H₂O groups"}, {"frequency_cm-1": 762, "symmetry": "Ag", "relative_intensity": null, "raman_active": true, "kinetic_energy": "H 75%, O 22%", "motion": "turns H₂O groups"}, {"frequency_cm-1": 790, "symmetry": "Au", "relative_intensity": 34, "raman_active": false, "kinetic_energy": "O 52%, H 36%", "motion": "stretches Se–O antisymmetrically"}, {"frequency_cm-1": 796, "symmetry": "Ag", "relative_intensity": null, "raman_active": true, "kinetic_energy": "O 76%, Se 17%", "motion": "stretches Se–O antisymmetrically"}, {"frequency_cm-1": 801, "symmetry": "Au", "relative_intensity": 14, "raman_active": false, "kinetic_energy": "O 58%, H 34%", "motion": "stretches Se–O"}, {"frequency_cm-1": 821, "symmetry": "Au", "relative_intensity": 25, "raman_active": false, "kinetic_energy": "O 82%, Se 17%", "motion": "stretches Se–O antisymmetrically"}, {"frequency_cm-1": 828, "symmetry": "Ag", "relative_intensity": null, "raman_active": true, "kinetic_energy": "O 92%", "motion": "stretches Se–O"}, {"frequency_cm-1": 839, "symmetry": "Ag", "relative_intensity": null, "raman_active": true, "kinetic_energy": "H 65%, O 27%", "motion": "turns H₂O groups"}, {"frequency_cm-1": 843, "symmetry": "Au", "relative_intensity": 8, "raman_active": false, "kinetic_energy": "O 80%", "motion": "stretches Se–O"}, {"frequency_cm-1": 855, "symmetry": "Ag", "relative_intensity": null, "raman_active": true, "kinetic_energy": "O 49%, H 38%", "motion": "stretches Se–O antisymmetrically"}, {"frequency_cm-1": 905, "symmetry": "Au", "relative_intensity": 0, "raman_active": false, "kinetic_energy": "H 84%", "motion": "turns H₂O groups"}, {"frequency_cm-1": 916, "symmetry": "Ag", "relative_intensity": null, "raman_active": true, "kinetic_energy": "O 79%, Se 20%", "motion": "stretches Se–O antisymmetrically"}, {"frequency_cm-1": 927, "symmetry": "Au", "relative_intensity": 7, "raman_active": false, "kinetic_energy": "O 61%, H 22%, Se 17%", "motion": "stretches Se–O antisymmetrically"}, {"frequency_cm-1": 1638, "symmetry": "Au", "relative_intensity": 5, "raman_active": false, "kinetic_energy": "H 94%", "motion": "bends H₂O groups"}, {"frequency_cm-1": 1714, "symmetry": "Ag", "relative_intensity": null, "raman_active": true, "kinetic_energy": "H 94%", "motion": "bends H₂O groups"}, {"frequency_cm-1": 3262, "symmetry": "Ag", "relative_intensity": null, "raman_active": true, "kinetic_energy": "H 93%", "motion": "stretches O–H"}, {"frequency_cm-1": 3274, "symmetry": "Au", "relative_intensity": 73, "raman_active": false, "kinetic_energy": "H 95%", "motion": "stretches O–H"}, {"frequency_cm-1": 3394, "symmetry": "Ag", "relative_intensity": null, "raman_active": true, "kinetic_energy": "H 95%", "motion": "stretches O–H"}, {"frequency_cm-1": 3407, "symmetry": "Au", "relative_intensity": 100, "raman_active": false, "kinetic_energy": "H 93%", "motion": "stretches O–H"}]}, "ground_state": {"method": "r²SCAN+U", "program": "dft", "energy_above_hull_meV_per_atom": 0, "magnetic_order": "antiferromagnetic"}, "notes_on_the_results": {"notes": ["The Born charges, as means over directions and each element's atoms, are 1.17 for Na, 2.25 for Co, 0.71 for H, 3.27 for Se and −1.40 for O. A line's dipole needn't follow from the mean Born charges, since their principal values run from 1.76 to 2.80 for Co, from 0.25 to 1.49 for H and from −2.48 to −0.86 for O."]}, "run_times": {"this_property": ["r²SCAN+U finite-difference Γ-point phonons with their ground state (38 atoms, 24 k-points, spin-polarised): 22 min on 16 vCPUs (AMD EPYC).", "r²SCAN+U single point with Berry-phase polarisation, 58 runs (38 atoms, 36 k-points, spin-polarised): 16 to 58 s each on 16 vCPUs (AMD EPYC), summing to 41 min.", "HSE06 single point (38 atoms, 8 k-points, spin-polarised): 9.1 min on 16 vCPUs (AMD EPYC).", "HSE06 DFPT permittivity and Born charges with their ground state (38 atoms, 8 k-points, further k-points of its own for the field's response, spin-polarised): 6.2 min on 32 vCPUs (AMD EPYC).", "Together these used 23 vCPU-hours."]}}